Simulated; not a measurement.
{"formula": "K6OTe2", "space_group": "P-3m1", "property": "spin–orbit splittings at the band edges", "method": {"name": "r²SCAN with spin–orbit coupling", "program": "dft", "known_error": "In our tests on 11 semiconductors with no atom heavier than tellurium, r²SCAN's split-off energies were typically 5% under the measured ones (in Carrier and Wei, arXiv:cond-mat/0403409), while its gaps are usually too narrow, and its spin splittings have had only one test against measurement (Sakano et al., arXiv:1205.3005)."}, "notes": ["The bands, and so the gap, were made self-consistent with spin–orbit coupling, with no atom moved.", "The crystal has an inversion, which with time reversal keeps every level twofold, so no band's spins are split.", "The remaining notes are on the crystal's structure and ground state.", "The gap in r²SCAN+rVV10 is typically 20 to 30% too narrow, by our tests."], "caution": "Some of these results are doubtful; see the notes after them.", "structure": {"cell": {"a": 7.495, "c": 5.884}, "sites": [["K", "6i", 0.1707, 0.8293, 0.2237], ["O", "1a", 0, 0, 0], ["Te", "2d", "1/3", "2/3", 0.7318]], "relaxed_in": "r²SCAN+rVV10", "starting_structure": "a calculated one from the Alexandria database"}, "values": {"r²SCAN_gap_without_the_coupling_eV": 2.09, "r²SCAN_gap_with_the_coupling_eV": 2.0, "valence_top_at": "Γ", "conduction_bottom_at": "Γ", "valence_spin_splitting_meV": 0, "valence_spin_splitting_coefficient_α_eV_Å": 0, "conduction_spin_splitting_meV": 0, "conduction_spin_splitting_coefficient_α_eV_Å": 0}, "ground_state": {"method": "r²SCAN+rVV10", "program": "dft", "energy_above_hull_meV_per_atom": 0, "magnetic_order": "none"}, "notes_on_the_results": {"notes": ["Without the coupling, the valence edge at Γ has three levels within 301 meV. With it, the second pair of levels there lies 97 meV lower than the first, and the third 387 meV lower. The closest fit to one threefold level has a split-off energy of 178 meV. That doesn't count as a value, since levels so far apart may be unrelated, and fit by chance.", "Without the coupling, the conduction edge isn't a threefold level that lies clear of the other bands, so it gets no split-off energy."]}, "run_times": {"this_property": ["r²SCAN single point, 2 runs (9 atoms): 8 s (36 k-points) and 16 s (175 k-points) on 4 vCPUs (Intel Xeon).", "r²SCAN single point with band energies, 2 runs (9 atoms, 36 k-points): 10 s (bands at 3 k-points) and 18 s (bands at 54 k-points) on 4 vCPUs (Intel Xeon).", "r²SCAN+SOC single point with band energies (9 atoms, 36 k-points, with a search for the band edges over many further k-points): 17 s on 16 vCPUs (Intel Xeon).", "Together these used 8.0 vCPU-minutes."]}}